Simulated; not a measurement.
{"series": "Crystals of M2Br6", "what_changes": "the metal M, or the crystal's form", "about": "These values are gathered from the members' own records, and the series may have further members that aren't given here. A pair of members is compared in the methods that have both. The methods disagree on it if two put it in opposite orders, each by more than any stated margin, and it's otherwise too close to tell if one is within that margin. Signs are counted likewise. A percentage is null where the mean size is within the margin. Agreement between methods doesn't show that they're right.", "quantities": [{"quantity": "the static energy of sublimation, in kJ/mol", "methods_and_checks": ["Plane-wave PAW DFT in VASP 6.6.1, at 520 eV, without spin–orbit coupling. rev-vdW-DF2 relaxed the crystal, with its cell and in its starting symmetry unless a mode at Γ proved clearly unstable, and the free molecule. r²SCAN-D4, r²SCAN+rVV10 and, in all but the dearest crystals, PBE0-D4 are single points on those structures. The compound is taken to stay this crystal and to evaporate whole: melting, other crystal forms, the loss of a ligand and decomposition weren't calculated, so a value doesn't show that it can be sublimed. In a check against measurements, rev-vdW-DF2 met our marks for enthalpies and temperatures, but missed our mark for changes between like compounds. They're mostly halides, carbonyls, cyclopentadienyls and β-diketonates, with no amide or alkoxide. Some vibrations, single points and gases' shapes were redone after its first scores. On 69 measured crystals the enthalpy's mean error was 13% in rev-vdW-DF2, 13% in r²SCAN-D4, 19% in r²SCAN+rVV10 and 11% in PBE0-D4, with biases of +8%, +3%, +17% and +3%. Part of that is the measurements', as two of one compound differ by 13% on average, in the 39 that have several. In rev-vdW-DF2 the change between 92 like pairs was off by 14 kJ/mol (81% of its mean size), with the right sign in 40 of the 53 changes of 10 kJ/mol or more. On 29, the kelvins at which a measured pressure is reached were off by 8%, 12%, 8% and 12%, in that order of methods, and the pressures by a mean 1.0, 1.6, 1.0 and 1.7 powers of ten. For the 16 metal-organics, hypothetical packings included, log10 of the calculated pressure over the measured one averaged +1.2, +1.9, +0.1 and +2.4, and 9 M(acac)3's entropies of sublimation were 12 to 20% too high, which r²SCAN+rVV10's high enthalpies offset. Hypothetical packings were off by 24% in 25 enthalpies and 15% in 6 temperatures, in rev-vdW-DF2. The worst temperature, ZrBr4's, was off by -44%."], "members": [{"member": "Al2Br6 in P2_1/c, COD 1557154", "note": "Free Al2Br6 has 1 mode under 15 cm⁻¹ in size. Unless it's only a group's turning, such a mode swings too far in the harmonic model, and each may overstate the pressure two to four times. A second DFT program, our DFT code, repeated 44 early crystals' static energies on the same structures. It differed by a mean 1.5% in r²SCAN+rVV10, but was always lower in rev-vdW-DF2: by 4 to 7% for compounds with carbon, and by up to 18% for halides.", "rev-vdW-DF2": 97.2, "r²SCAN-D4": 79.9, "r²SCAN+rVV10": 91.2, "PBE0-D4": 104.8}, {"member": "Ga2Br6 in P2_1/c, COD 8103998", "note": "Free Ga2Br6 has 1 mode under 15 cm⁻¹ in size. Unless it's only a group's turning, such a mode swings too far in the harmonic model, and each may overstate the pressure two to four times. A second DFT program, our DFT code, repeated 44 early crystals' static energies on the same structures. It differed by a mean 1.5% in r²SCAN+rVV10, but was always lower in rev-vdW-DF2: by 4 to 7% for compounds with carbon, and by up to 18% for halides.", "rev-vdW-DF2": 100.4, "r²SCAN-D4": 89.7, "r²SCAN+rVV10": 98.7, "PBE0-D4": 121.1}], "agreement": {"margin": 2.0, "all methods": {"on_each_member's_sign": {"agree": 2, "disagree": 0}, "on_each_pair's_order": {"agree": 1, "disagree": 0}}, "r²SCAN-D4 against rev-vdW-DF2": {"on_each_member's_sign": {"agree": 2, "disagree": 0}, "on_each_pair's_order": {"agree": 1, "disagree": 0}, "mean_difference": -14.0, "mean_absolute_difference_as_percent_of_the_mean_size": 14.2, "mean_absolute_difference_in_changes_between_members_as_percent_of_their_mean_size": 206.2}, "r²SCAN+rVV10 against rev-vdW-DF2": {"on_each_member's_sign": {"agree": 2, "disagree": 0}, "on_each_pair's_order": {"agree": 1, "disagree": 0}, "mean_difference": -3.85, "mean_absolute_difference_as_percent_of_the_mean_size": 3.9, "mean_absolute_difference_in_changes_between_members_as_percent_of_their_mean_size": 134.4}, "PBE0-D4 against rev-vdW-DF2": {"on_each_member's_sign": {"agree": 2, "disagree": 0}, "on_each_pair's_order": {"agree": 1, "disagree": 0}, "mean_difference": 14.1, "mean_absolute_difference_as_percent_of_the_mean_size": 14.3, "mean_absolute_difference_in_changes_between_members_as_percent_of_their_mean_size": 409.4}}}, {"quantity": "the temperature at which the crystal's vapour pressure is 133 Pa, in K", "methods_and_checks": ["Plane-wave PAW DFT in VASP 6.6.1, at 520 eV, without spin–orbit coupling. rev-vdW-DF2 relaxed the crystal, with its cell and in its starting symmetry unless a mode at Γ proved clearly unstable, and the free molecule. r²SCAN-D4, r²SCAN+rVV10 and, in all but the dearest crystals, PBE0-D4 are single points on those structures. The compound is taken to stay this crystal and to evaporate whole: melting, other crystal forms, the loss of a ligand and decomposition weren't calculated, so a value doesn't show that it can be sublimed. Every method shares rev-vdW-DF2's harmonic vibrations. The crystal has no thermal expansion or disorder, which overstates the entropy of sublimation and the pressure. The gas is ideal, with one conformer and any mirror image. Above its melting point the real pressure is the liquid's, which is lower. In a check against measurements, rev-vdW-DF2 met our marks for enthalpies and temperatures, but missed our mark for changes between like compounds. They're mostly halides, carbonyls, cyclopentadienyls and β-diketonates, with no amide or alkoxide. Some vibrations, single points and gases' shapes were redone after its first scores. On 69 measured crystals the enthalpy's mean error was 13% in rev-vdW-DF2, 13% in r²SCAN-D4, 19% in r²SCAN+rVV10 and 11% in PBE0-D4, with biases of +8%, +3%, +17% and +3%. Part of that is the measurements', as two of one compound differ by 13% on average, in the 39 that have several. In rev-vdW-DF2 the change between 92 like pairs was off by 14 kJ/mol (81% of its mean size), with the right sign in 40 of the 53 changes of 10 kJ/mol or more. On 29, the kelvins at which a measured pressure is reached were off by 8%, 12%, 8% and 12%, in that order of methods, and the pressures by a mean 1.0, 1.6, 1.0 and 1.7 powers of ten. For the 16 metal-organics, hypothetical packings included, log10 of the calculated pressure over the measured one averaged +1.2, +1.9, +0.1 and +2.4, and 9 M(acac)3's entropies of sublimation were 12 to 20% too high, which r²SCAN+rVV10's high enthalpies offset. Hypothetical packings were off by 24% in 25 enthalpies and 15% in 6 temperatures, in rev-vdW-DF2. The worst temperature, ZrBr4's, was off by -44%."], "members": [{"member": "Al2Br6 in P2_1/c, COD 1557154", "note": "Free Al2Br6 has 1 mode under 15 cm⁻¹ in size. Unless it's only a group's turning, such a mode swings too far in the harmonic model, and each may overstate the pressure two to four times. A second DFT program, our DFT code, repeated 44 early crystals' static energies on the same structures. It differed by a mean 1.5% in r²SCAN+rVV10, but was always lower in rev-vdW-DF2: by 4 to 7% for compounds with carbon, and by up to 18% for halides.", "rev-vdW-DF2": 363.0, "r²SCAN-D4": 295.0, "r²SCAN+rVV10": 339.0, "PBE0-D4": 394.0}, {"member": "Ga2Br6 in P2_1/c, COD 8103998", "note": "Free Ga2Br6 has 1 mode under 15 cm⁻¹ in size. Unless it's only a group's turning, such a mode swings too far in the harmonic model, and each may overstate the pressure two to four times. A second DFT program, our DFT code, repeated 44 early crystals' static energies on the same structures. It differed by a mean 1.5% in r²SCAN+rVV10, but was always lower in rev-vdW-DF2: by 4 to 7% for compounds with carbon, and by up to 18% for halides.", "rev-vdW-DF2": 361.0, "r²SCAN-D4": 324.0, "r²SCAN+rVV10": 359.0, "PBE0-D4": 437.0}], "agreement": {"margin": 5.0, "all methods": {"on_each_member's_sign": {"agree": 2, "disagree": 0}, "on_each_pair's_order": {"agree": 0, "disagree": 0, "too_close_to_tell": 1}}, "r²SCAN-D4 against rev-vdW-DF2": {"on_each_member's_sign": {"agree": 2, "disagree": 0}, "on_each_pair's_order": {"agree": 0, "disagree": 0, "too_close_to_tell": 1}, "mean_difference": -52.5, "mean_absolute_difference_as_percent_of_the_mean_size": 14.5, "mean_absolute_difference_in_changes_between_members_as_percent_of_their_mean_size": null}, "r²SCAN+rVV10 against rev-vdW-DF2": {"on_each_member's_sign": {"agree": 2, "disagree": 0}, "on_each_pair's_order": {"agree": 0, "disagree": 0, "too_close_to_tell": 1}, "mean_difference": -13.0, "mean_absolute_difference_as_percent_of_the_mean_size": 3.6, "mean_absolute_difference_in_changes_between_members_as_percent_of_their_mean_size": null}, "PBE0-D4 against rev-vdW-DF2": {"on_each_member's_sign": {"agree": 2, "disagree": 0}, "on_each_pair's_order": {"agree": 0, "disagree": 0, "too_close_to_tell": 1}, "mean_difference": 53.5, "mean_absolute_difference_as_percent_of_the_mean_size": 14.8, "mean_absolute_difference_in_changes_between_members_as_percent_of_their_mean_size": null}}}]}